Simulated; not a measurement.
{"formula": "Co2Ni3", "space_group": "C2/m", "property": "electric field gradients and quadrupole couplings", "method": {"name": "r²SCAN", "program": "our DFT code", "known_error": "In our tests on 74 crystals, none a known magnet or with a U, 83 quadrupole couplings lay typically 10% from the measured ones, but small ones can be far off, and in four salts with nearly degenerate d orbitals Fe's Mössbauer splittings were mostly 1.6 to 3 times too large."}, "notes": ["The gradients are for atoms at rest. Vzz is the tensor's principal value of largest size. A coupling is the size of eQVzz/h, for the isotope's tabulated quadrupole moment Q (Stone, IAEA, INDC(NDS)-0833, 2021). A site's number counts its element's sites in the structure's order.", "The gradients are those of the magnetic state, whose order, uneven filling of the orbitals or slight distortion can give a site a gradient or an asymmetry that the structure's symmetry forbids. Where it makes a site's atoms differ, the largest is given. An NQR line leaves out the hyperfine field of that order, which would split it.", "The remaining notes are on the crystal's structure and ground state.", "r²SCAN puts the magnetic metals Cr, Fe and Co too low in energy beside many of their compounds, so one that has been made can seem unstable, most of all where that element is among its competing phases.", "r²SCAN can give a metal moments that are too large, or that the real one lacks, and can choose the wrong order."], "caution": "Some of these results are doubtful; see the notes after them.", "values": {"sites": {"Co1": {"Vzz_1e21_V_per_m2": -2.58, "asymmetry": 0.01, "Vzz_axis": "at 49° to its shortest bond (to Co)", "isotope": "59Co", "quadrupole_coupling_size_MHz": 26.2, "highest_NQR_line_MHz": 5.61}, "Co2": {"Vzz_1e21_V_per_m2": 3.87, "asymmetry": 0.56, "Vzz_axis": "along a", "isotope": "59Co", "quadrupole_coupling_size_MHz": 39.3, "highest_NQR_line_MHz": 8.15}, "Ni1": {"Vzz_1e21_V_per_m2": -1.23, "asymmetry": 0.59, "isotope": "61Ni", "quadrupole_coupling_size_MHz": 4.82, "highest_NQR_line_MHz": 2.55}, "Ni2": {"Vzz_1e21_V_per_m2": 1.1, "asymmetry": 0.99, "isotope": "61Ni", "quadrupole_coupling_size_MHz": 4.3, "highest_NQR_line_MHz": 2.48}, "Ni3": {"Vzz_1e21_V_per_m2": 1.73, "asymmetry": 0.46, "isotope": "61Ni", "quadrupole_coupling_size_MHz": 6.77, "highest_NQR_line_MHz": 3.5}}}, "structure": {"cell": {"a": 12.399, "b": 2.424, "c": 7.608, "beta": 109.54}, "sites": [["Co", "4i", 0.1929, 0, 0.3607], ["Co", "4i", 0.2902, 0, 0.1424], ["Ni", "4i", 0.0193, 0, 0.7634], ["Ni", "4i", 0.3983, 0, 0.9281], ["Ni", "4i", 0.4023, 0, 0.4623]], "relaxed_in": "r²SCAN", "starting_structure": "a calculated one from the Alexandria database"}, "ground_state": {"method": "r²SCAN", "program": "our DFT code", "energy_above_hull_meV_per_atom": 110, "magnetic_order": "ferromagnetic"}, "notes_on_the_results": {"notes": ["By Löwdin's projections, Co1's d orbitals hold 7.75 electrons, and dxy + dx²−y² − (dxz + dyz)/2 − dz² is −0.04, with z along the axis of Vzz; Co2's d orbitals hold 7.74 electrons, and dxy + dx²−y² − (dxz + dyz)/2 − dz² is +0.16, with z along the axis of Vzz. These counts move charge from anions to cations, so they compare only between sites with like neighbours, and to about 0.03 electron. A positive imbalance makes Vzz more positive, but uneven p orbitals, which aren't counted, often outweigh it.", "The gradient at Ni1, Ni2 and Ni3 is less sure than the known error says. In our repeats of gradients over 0.3 × 10²¹ V/m² that passed our other checks, our DFT code's and VASP's sizes differed by over a quarter at 17 of 48 sites of Ni and 12 of 44 of Ir, against 4% of all others.", "At Ni1, Ni2 and Ni3, a coarser mesh of k-points may change the gradient by up to a quarter, or by 0.04 × 10²¹ V/m² where it is small.", "Where the asymmetry is near 1, Vzz's sign and axis say little.", "The remaining notes are on the crystal's structure and ground state.", "Another structure of this formula, one from Alexandria in space group I4/mmm, lies 102 meV per atom below the crystal."]}, "run_times": {"this_property": ["Our DFT code, r²SCAN single point with electric field gradients, 2 runs (10 atoms, spin-polarised): 5.1 min (1,920 k-points) and 6.2 min (3,888 k-points) on 16 vCPUs (Intel Xeon).", "Our DFT code, r²SCAN single point (10 atoms, 875 k-points, spin-polarised): 2.7 min on 16 vCPUs (Intel Xeon).", "Together these used 3.7 vCPU-hours."]}}